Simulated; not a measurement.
{"formula": "ZrPdIn5", "space_group": "P4/mmm", "property": "electric field gradients and quadrupole couplings", "method": {"name": "r²SCAN", "program": "our DFT code", "known_error": "In our tests on 74 crystals, 83 quadrupole couplings of various elements lay typically 10% from the measured ones, and within 25% four times in five, though small ones can be far off."}, "notes": ["The gradients are for atoms at rest. Vzz is the tensor's principal value of largest size. A coupling is the size of eQVzz/h, for the isotope's tabulated quadrupole moment Q (Stone, IAEA, INDC(NDS)-0833, 2021). A site's number counts its element's sites in the structure's order.", "Spin–orbit coupling is left out, which can move the gradients at and beside In. In our tests it moved some heavy elements' by next to nothing, and Bi's in Bi₂Se₃ by over half.", "The gradient at Pd is what is left of large parts that cancel. In our repeats of gradients over 0.3 × 10²¹ V/m² that passed our other checks, our DFT code's and VASP's sizes differed by over a quarter at 3 of 36 sites of Pd and 12 of 55 of Pt."], "caution": "Some of these results are doubtful; see the notes after them.", "values": {"sites": {"Zr": {"Vzz_1e21_V_per_m2": -3.36, "asymmetry": 0.0, "isotope": "91Zr", "quadrupole_coupling_size_MHz": 14.3, "highest_NQR_line_MHz": 4.29}, "Pd": {"Vzz_1e21_V_per_m2": 0.33, "asymmetry": 0.0, "isotope": "105Pd", "quadrupole_coupling_size_MHz": 5.3, "highest_NQR_line_MHz": 1.59}, "In1": {"Vzz_1e21_V_per_m2": 6.75, "asymmetry": 0.0, "Vzz_axis": "along c", "isotope": "115In", "quadrupole_coupling_size_MHz": 126, "highest_NQR_line_MHz": 21.0}, "In2": {"Vzz_1e21_V_per_m2": 16.7, "asymmetry": 0.33, "Vzz_axis": "at right angles to c", "isotope": "115In", "quadrupole_coupling_size_MHz": 313, "highest_NQR_line_MHz": 51.6}}}, "structure": {"cell": {"a": 4.654, "c": 7.171}, "sites": [["Zr", "1a", 0, 0, 0], ["Pd", "1b", 0, 0, 0.5], ["In", "1c", 0.5, 0.5, 0], ["In", "4i", 0, 0.5, 0.2899]], "relaxed_in": "r²SCAN", "starting_structure": "a calculated one from the Alexandria database"}, "ground_state": {"method": "r²SCAN", "program": "our DFT code", "energy_above_hull_meV_per_atom": 57, "magnetic_order": "none"}, "notes_on_the_results": {"notes": ["By Löwdin's projections, In1's p orbital along the axis of Vzz holds 0.66 electrons, and the two across it 0.76 each on average; In2's p orbital along the axis of Vzz holds 0.54 electrons, and the two across it 0.76 each on average. These counts move charge from anions to cations, so they compare only between sites with like neighbours, and to about 0.03 electron. In our tests such counts followed large changes of a gradient, but not always those of about 10%.", "At Zr and Pd, a coarser mesh of k-points may change the gradient by up to a quarter, or by 0.04 × 10²¹ V/m² where it is small."]}, "run_times": {"this_property": ["Our DFT code, r²SCAN single point with electric field gradients (7 atoms, 2,592 k-points): 12 s on 16 vCPUs (AMD EPYC).", "Our DFT code, r²SCAN single point with electric field gradients (7 atoms, 1,210 k-points): 17 s on 4 vCPUs (AMD EPYC).", "Our DFT code, r²SCAN single point (7 atoms, 576 k-points): 23 s on 4 vCPUs (AMD EPYC).", "Together these used 5.9 vCPU-minutes."]}}